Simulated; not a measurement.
{"material": "amorphous Si₀.₆Al₀.₄O₁.₈ on monolayer WSe₂", "family": "amorphous insulators on monolayer channels", "design": {"channel": "WSe2", "host": "Si", "guest": "Al", "share": 0.4, "nitrogen": 0}, "what": "one periodic stack of amorphous Si₀.₆Al₀.₄O₁.₈ and monolayer WSe₂, with two interfaces", "formula": "Al20W12H8O94Se24Si30", "method": "A stack is periodic, with one perfect trigonal prismatic sheet of 12 formula units between the two faces of a film of the insulator. The film was melted and quenched alone by the learned potential PET-MAD, with every mass set to 25 u, and four hydrogens on each face, which extra anions balance (two H₂O in an oxide). Restraints kept it within 21 Å, the anions apart, and each hydrogen on an anion near its face. That potential, with D3's dispersion, laid the sheet on the film and set the stack's height. Then r²SCAN+rVV10 relaxed its atoms for up to about eight steps at Γ, and r²SCAN at one other k-point lined up the sheet and the film's middle by the potentials at their atoms. The insulator's edges are medians over 6 cells of the glass alone, which PET-MAD quenched and r²SCAN relaxed. They are from PBE0 with 1/ε∞ of exact exchange, in one snapshot of PET-MAD's zero-point and 300 K vibrations. The sheet is cut from the 2H crystal, as r²SCAN+rVV10 relaxes that. Its edges are the free sheet's in HSE06, each moved as spin–orbit coupling moves r²SCAN's. The code is our DFT code, but for the crystal, the spin–orbit shifts and the glass's ε∞, which are VASP's.", "check_against_measurements": {"summary": "This method failed its check, against 20 barriers for holes by photoemission on MoS₂ and WS₂ of one or more layers. A change of insulator was 1.31 eV off (root mean square), where 0.5 was allowed and predicting no change gives 1.28. The values were 1.0 eV off, and the worst, one each of TiO₂ and ZnO, 2.5 eV. Three changes of channel on silica were 0.95 eV off, against 0.57. Six conduction edges by internal photoemission were from 0.4 eV too low to 1.4 eV too high. These figures are from before hydrogen was tethered to the anions in the melt. The channel's gap, which the barrier for electrons subtracts, is unchecked, as are the density, the permittivity and the bonds.", "properties": {}}, "caveats": ["The barriers rest on the dipoles of the film's faces, which the potential and the assumed amount of hydrogen set, and the standard errors leave that out. The potential feels no long-range field, and nothing keeps a film unpolarised. So a stack's barriers are for the film's middle, between faces whose own can differ by 2 eV. An insulator that is grown on a sheet may meet it quite differently, and its screening of the sheet's gap isn't included.", "A stack has a gap if r²SCAN gives it over 0.3 eV at its one k-point. The others are averaged in, and the mean is unsound if they are the majority.", "By our own rule, a cell is partly crystallised if its cations' strongest Bragg peak is over half a perfect crystal's. Glassy ones have 0.15 to 0.4 of it, and some lie between.", "The hybrid's gaps of these glasses can miss those of real films by about 2 eV either way. Silica's is 9.9 eV against a measured 8.9 (Afanas'ev and Stesmans, 2000).", "The quick quench leaves defects in some films, such as molecules of water, or silicon with under four anions."], "against_photoemission": "This very pair wasn't compared. In the check's SiO₂ on multilayer WSe₂, the insulator's conduction edge over the channel's valence edge is 0.41 eV below one group's measured value. This design may miss by another amount.", "this_stack": {"electron_barrier_ev": 2.366, "hole_barrier_ev": 4.583, "r2scan_gap_at_one_k_point_ev": 2.285}, "mean_of_all_stacks": {"electron_barrier_ev": 1.745, "hole_barrier_ev": 5.201, "percent_with_a_gap": 100.0}, "partly_crystallised": false, "strongest_bragg_peak_of_the_cations": 0.209, "closest_pair_across_without_hydrogen": {"atoms": "Se–O", "angstrom": 3.1}, "hydrogens_on_no_anion": 0, "oxygens_with_two_or_more_hydrogens": 0, "silicons_with_under_four_anions": 0, "quench_ps": 13.8, "structure_from_learned_potential": {"lattice_angstrom": [[11.424, 0.0, 0.0], [-5.712, 9.894, 0.0], [0.0, 0.0, 28.672]], "sites_fractional": [["W", 0.1559, 0.6517, 0.0639], ["Se", 0.8232, 0.3192, 0.0056], ["Se", 0.8225, 0.3177, 0.1216], ["W", 0.323, 0.9859, 0.0638], ["Se", 0.9895, 0.6527, 0.0063], ["Se", 0.9901, 0.6509, 0.1225], ["W", 0.1556, 0.1513, 0.0645], ["Se", 0.8229, 0.8173, 0.0081], ["Se", 0.8232, 0.819, 0.1228], ["W", 0.322, 0.4847, 0.0643], ["Se", 0.9899, 0.1512, 0.006], ["Se", 0.9896, 0.1528, 0.1224], ["W", 0.4886, 0.8175, 0.0633], ["Se", 0.1568, 0.4854, 0.0059], ["Se", 0.1548, 0.4844, 0.1217], ["W", 0.4896, 0.3182, 0.0643], ["Se", 0.1554, 0.985, 0.0063], ["Se", 0.1577, 0.9861, 0.1227], ["W", 0.6558, 0.651, 0.065], ["Se", 0.3224, 0.318, 0.0067], ["Se", 0.3229, 0.3184, 0.1223], ["W", 0.8244, 0.9859, 0.0643], ["Se", 0.4901, 0.6505, 0.0063], ["Se", 0.4881, 0.652, 0.1221], ["W", 0.6564, 0.1523, 0.0634], ["Se", 0.3225, 0.8187, 0.0057], ["Se", 0.3231, 0.8192, 0.1212], ["W", 0.8234, 0.4853, 0.0642], ["Se", 0.4896, 0.1525, 0.0058], ["Se", 0.4903, 0.1518, 0.1219], ["W", 0.9907, 0.8187, 0.0651], ["Se", 0.6563, 0.4855, 0.0067], ["Se", 0.6564, 0.4842, 0.1225], ["W", 0.9893, 0.3183, 0.0637], ["Se", 0.6571, 0.9847, 0.0056], ["Se", 0.6552, 0.9837, 0.1205], ["Al", 0.4866, 0.9234, 0.5891], ["O", 0.988, 0.7411, 0.3308], ["O", 0.5893, 0.8236, 0.4415], ["O", 0.1687, 0.8269, 0.5307], ["O", 0.6761, 0.6242, 0.4603], ["Al", 0.7929, 0.2389, 0.5864], ["Si", 0.3279, 0.8992, 0.7215], ["O", 0.2354, 0.4588, 0.5435], ["O", 0.7981, 0.9814, 0.6606], ["O", 0.6995, 0.2293, 0.7046], ["Al", 0.5778, 0.693, 0.4742], ["O", 0.1815, 0.7373, 0.2849], ["Al", 0.1872, 0.5237, 0.3547], ["O", 0.3638, 0.3305, 0.6799], ["O", 0.906, 0.9754, 0.3236], ["Si", 0.8644, 0.851, 0.8496], ["O", 0.5293, 0.8013, 0.6203], ["O", 0.8594, 0.8931, 0.7498], ["O", 0.42, 0.3871, 0.5325], ["O", 0.8584, 0.4642, 0.4704], ["Si", 0.5338, 0.8198, 0.3901], ["O", 0.1607, 0.2259, 0.5029], ["Si", 0.8671, 0.5559, 0.7586], ["Si", 0.8713, 0.0237, 0.7794], ["O", 0.1397, 0.1926, 0.3223], ["O", 0.9454, 0.1748, 0.2662], ["O", 0.9057, 0.1725, 0.5905], ["O", 0.7157, 0.9951, 0.7769], ["O", 0.541, 0.3054, 0.7397], ["O", 0.4298, 0.9054, 0.5328], ["O", 0.6951, 0.2047, 0.4299], ["O", 0.0715, 0.1936, 0.6723], ["O", 0.0742, 0.7761, 0.6146], ["O", 0.6711, 0.3271, 0.8693], ["O", 0.9456, 0.5793, 0.5533], ["Si", 0.5597, 0.4326, 0.768], ["O", 0.276, 0.9026, 0.7759], ["Si", 0.2959, 0.8323, 0.501], ["Si", 0.0614, 0.2726, 0.717], ["Al", 0.7681, 0.0062, 0.6054], ["O", 0.6632, 0.1109, 0.2172], ["O", 0.1242, 0.6277, 0.3691], ["O", 0.899, 0.5403, 0.7028], ["O", 0.2389, 0.8531, 0.8559], ["Si", 0.8266, 0.6391, 0.3279], ["O", 0.2439, 0.4214, 0.3885], ["O", 0.6808, 0.4616, 0.5395], ["Si", 0.5143, 0.2914, 0.8623], ["Si", 0.7508, 0.8594, 0.3119], ["O", 0.0418, 0.4765, 0.2541], ["Al", 0.8102, 0.861, 0.6891], ["O", 0.834, 0.3662, 0.6245], ["O", 0.9387, 0.4382, 0.8704], ["Si", 0.3526, 0.4434, 0.7085], ["O", 0.0019, 0.8475, 0.8399], ["Si", 0.1337, 0.7495, 0.3381], ["O", 0.4044, 0.5524, 0.4598], ["O", 0.9378, 0.2383, 0.4775], ["O", 0.8829, 0.7668, 0.6757], ["Si", 0.5591, 0.1767, 0.7288], ["Si", 0.1899, 0.6083, 0.263], ["Al", 0.5888, 0.7176, 0.5815], ["Al", 0.487, 0.7432, 0.6827], ["O", 0.7231, 0.5674, 0.7587], ["O", 0.7279, 0.7402, 0.8228], ["O", 0.2207, 0.2599, 0.5931], ["O", 0.0358, 0.3535, 0.3464], ["Al", 0.1069, 0.2559, 0.3723], ["O", 0.8227, 0.4251, 0.7908], ["O", 0.0501, 0.1514, 0.4195], ["Si", 0.9097, 0.924, 0.5462], ["Al", 0.8243, 0.2932, 0.4693], ["Al", 0.7599, 0.0962, 0.2604], ["O", 0.6004, 0.3721, 0.43], ["O", 0.2563, 0.6797, 0.4904], ["Si", 0.3631, 0.9587, 0.3997], ["Al", 0.8516, 0.36, 0.6826], ["Al", 0.9922, 0.7103, 0.6739], ["O", 0.5945, 0.289, 0.2565], ["O", 0.0039, 0.6868, 0.7732], ["O", 0.923, 0.7904, 0.541], ["O", 0.7831, 0.3028, 0.5325], ["O", 0.2118, 0.3756, 0.7374], ["Si", 0.019, 0.0908, 0.2899], ["Si", 0.0174, 0.1565, 0.4736], ["O", 0.6358, 0.7529, 0.711], ["O", 0.0006, 0.008, 0.5892], ["O", 0.9292, 0.0042, 0.498], ["O", 0.6499, 0.8398, 0.3541], ["Si", 0.2603, 0.333, 0.5411], ["O", 0.8999, 0.0031, 0.833], ["O", 0.8273, 0.8295, 0.9047], ["Si", 0.5956, 0.244, 0.4035], ["O", 0.2634, 0.5611, 0.3003], ["O", 0.1802, 0.8375, 0.6898], ["Al", 0.704, 0.7256, 0.7634], ["Si", 0.395, 0.5315, 0.4039], ["O", 0.4764, 0.9206, 0.3821], ["O", 0.4077, 0.8204, 0.7138], ["O", 0.2725, 0.6565, 0.2135], ["Si", 0.8018, 0.3467, 0.841], ["Al", 0.0476, 0.1648, 0.6138], ["O", 0.4929, 0.3015, 0.6034], ["O", 0.3749, 0.573, 0.68], ["Al", 0.3965, 0.9884, 0.8279], ["O", 0.7758, 0.1963, 0.8311], ["O", 0.3496, 0.897, 0.6219], ["Al", 0.337, 0.2339, 0.6312], ["O", 0.7076, 0.9265, 0.27], ["O", 0.5164, 0.5126, 0.3868], ["Si", 0.8161, 0.4626, 0.5238], ["Si", 0.6493, 0.0596, 0.8101], ["O", 0.5056, 0.6947, 0.5286], ["O", 0.772, 0.5932, 0.3803], ["O", 0.4397, 0.1215, 0.4006], ["Si", 0.2237, 0.9109, 0.6344], ["O", 0.7931, 0.502, 0.2988], ["O", 0.2388, 0.8942, 0.3624], ["O", 0.3102, 0.9086, 0.4521], ["Si", 0.0266, 0.7405, 0.5563], ["O", 0.4007, 0.6655, 0.3813], ["Al", 0.1127, 0.8154, 0.8106], ["O", 0.5292, 0.9599, 0.8442], ["O", 0.7503, 0.8706, 0.5665], ["O", 0.4613, 0.3287, 0.9093], ["Al", 0.3318, 0.5936, 0.5088], ["O", 0.4202, 0.0571, 0.7053], ["O", 0.7921, 0.259, 0.2898], ["O", 0.9824, 0.1632, 0.7589], ["O", 0.0593, 0.0305, 0.2453], ["O", 0.5296, 0.3995, 0.822], ["O", 0.4774, 0.5021, 0.7493], ["O", 0.985, 0.3545, 0.7068], ["O", 0.5841, 0.5708, 0.5958], ["O", 0.6525, 0.0644, 0.5937], ["O", 0.2412, 0.0555, 0.6336], ["O", 0.7558, 0.7199, 0.3039], ["O", 0.6387, 0.2884, 0.3495], ["Si", 0.7017, 0.3376, 0.2989], ["O", 0.5531, 0.1032, 0.7792], ["O", 0.4119, 0.1369, 0.8498], ["Si", 0.6479, 0.526, 0.4163], ["Al", 0.9732, 0.3365, 0.2896], ["Si", 0.5475, 0.4301, 0.5692], ["H", 0.3668, 0.7208, 0.2177], ["H", 0.5974, 0.2208, 0.2369], ["H", 0.6127, 0.0344, 0.1972], ["H", 0.0961, 0.9731, 0.2527], ["H", 0.9009, 0.8821, 0.9256], ["H", 0.4981, 0.4237, 0.915], ["H", 0.9361, 0.4146, 0.9028], ["H", 0.2156, 0.8627, 0.8873]]}, "structure_after_r2scan": {"lattice_angstrom": [[11.424, 0.0, 0.0], [-5.712, 9.894, 0.0], [0.0, 0.0, 28.672]], "sites_fractional": [["W", 0.0634, 0.6268, 0.0621], ["Se", 0.7304, 0.2934, 0.0039], ["Se", 0.7306, 0.2936, 0.1207], ["W", 0.2312, 0.96, 0.062], ["Se", 0.8966, 0.6266, 0.0039], ["Se", 0.8975, 0.6265, 0.1208], ["W", 0.0638, 0.1274, 0.0624], ["Se", 0.7292, 0.7928, 0.0046], ["Se", 0.7308, 0.7934, 0.1212], ["W", 0.2305, 0.4593, 0.0622], ["Se", 0.8967, 0.1262, 0.0041], ["Se", 0.8973, 0.127, 0.1209], ["W", 0.3953, 0.7914, 0.0618], ["Se", 0.0633, 0.4593, 0.004], ["Se", 0.0637, 0.46, 0.1205], ["W", 0.3964, 0.2924, 0.0625], ["Se", 0.0635, 0.9601, 0.0045], ["Se", 0.0642, 0.9599, 0.1204], ["W", 0.5639, 0.6275, 0.0628], ["Se", 0.2306, 0.2928, 0.004], ["Se", 0.2302, 0.2931, 0.1209], ["W", 0.7312, 0.9597, 0.0625], ["Se", 0.3972, 0.6256, 0.0039], ["Se", 0.3968, 0.6259, 0.1203], ["W", 0.5637, 0.1274, 0.0622], ["Se", 0.2299, 0.793, 0.0035], ["Se", 0.2299, 0.7932, 0.1202], ["W", 0.7315, 0.46, 0.0625], ["Se", 0.3975, 0.127, 0.0039], ["Se", 0.3968, 0.1261, 0.1207], ["W", 0.8962, 0.7924, 0.0625], ["Se", 0.5644, 0.4613, 0.0052], ["Se", 0.5639, 0.4596, 0.1207], ["W", 0.8964, 0.2927, 0.0624], ["Se", 0.564, 0.9598, 0.0042], ["Se", 0.5618, 0.958, 0.1195], ["Al", 0.5111, 0.9317, 0.5898], ["O", 0.0034, 0.7457, 0.3331], ["O", 0.6059, 0.8327, 0.4431], ["O", 0.1927, 0.8405, 0.5327], ["O", 0.6905, 0.6299, 0.4612], ["Al", 0.8196, 0.2464, 0.5863], ["Si", 0.352, 0.9041, 0.7224], ["O", 0.2586, 0.4644, 0.5456], ["O", 0.8241, 0.987, 0.6612], ["O", 0.7199, 0.2308, 0.6989], ["Al", 0.5947, 0.7013, 0.4749], ["O", 0.1982, 0.7457, 0.287], ["Al", 0.1992, 0.5273, 0.355], ["O", 0.3846, 0.3336, 0.679], ["O", 0.926, 0.984, 0.3242], ["Si", 0.8974, 0.8613, 0.852], ["O", 0.5584, 0.8121, 0.6214], ["O", 0.8894, 0.9011, 0.7508], ["O", 0.4443, 0.3945, 0.5321], ["O", 0.883, 0.4701, 0.4701], ["Si", 0.5535, 0.8284, 0.391], ["O", 0.1849, 0.2356, 0.5022], ["Si", 0.889, 0.56, 0.759], ["Si", 0.9037, 0.0326, 0.7807], ["O", 0.159, 0.2019, 0.3219], ["O", 0.9609, 0.1814, 0.267], ["O", 0.9286, 0.1758, 0.5902], ["O", 0.7493, 0.0063, 0.7774], ["O", 0.572, 0.3151, 0.7366], ["O", 0.4538, 0.9167, 0.5336], ["O", 0.7146, 0.2109, 0.4302], ["O", 0.0944, 0.2049, 0.6716], ["O", 0.0963, 0.7808, 0.6154], ["O", 0.6901, 0.3299, 0.8686], ["O", 0.9713, 0.5872, 0.5526], ["Si", 0.5836, 0.4369, 0.7666], ["O", 0.3006, 0.9039, 0.7769], ["Si", 0.318, 0.8418, 0.5027], ["Si", 0.0857, 0.2813, 0.7172], ["Al", 0.7891, 0.0115, 0.6066], ["O", 0.6815, 0.1157, 0.2167], ["O", 0.1417, 0.6343, 0.371], ["O", 0.9207, 0.5453, 0.703], ["O", 0.2632, 0.8451, 0.8565], ["Si", 0.8422, 0.6448, 0.329], ["O", 0.2592, 0.4294, 0.3893], ["O", 0.7061, 0.4684, 0.5389], ["Si", 0.5324, 0.2899, 0.8606], ["Si", 0.7703, 0.8679, 0.3131], ["O", 0.0528, 0.4849, 0.2572], ["Al", 0.8359, 0.8678, 0.6906], ["O", 0.8687, 0.3775, 0.6235], ["O", 0.9608, 0.4547, 0.8683], ["Si", 0.3783, 0.4502, 0.707], ["O", 0.0323, 0.8543, 0.8407], ["Si", 0.1499, 0.7561, 0.34], ["O", 0.42, 0.5617, 0.4607], ["O", 0.9603, 0.2446, 0.4772], ["O", 0.9069, 0.7721, 0.6771], ["Si", 0.5858, 0.183, 0.727], ["Si", 0.2026, 0.6155, 0.2642], ["Al", 0.613, 0.7248, 0.5819], ["Al", 0.5151, 0.7514, 0.6839], ["O", 0.7472, 0.5754, 0.7597], ["O", 0.7597, 0.7519, 0.825], ["O", 0.2445, 0.2628, 0.5924], ["O", 0.0502, 0.3571, 0.3473], ["Al", 0.125, 0.2622, 0.3723], ["O", 0.8398, 0.4258, 0.7897], ["O", 0.0726, 0.1565, 0.4194], ["Si", 0.9331, 0.9309, 0.5468], ["Al", 0.8458, 0.2983, 0.4691], ["Al", 0.7759, 0.1014, 0.2604], ["O", 0.6194, 0.3779, 0.432], ["O", 0.2732, 0.6866, 0.4948], ["Si", 0.3816, 0.9652, 0.4007], ["Al", 0.8755, 0.3663, 0.6819], ["Al", 0.0152, 0.7148, 0.6747], ["O", 0.6088, 0.2924, 0.2579], ["O", 0.0267, 0.6891, 0.7743], ["O", 0.9438, 0.7956, 0.5416], ["O", 0.8074, 0.3092, 0.5324], ["O", 0.2371, 0.3886, 0.7354], ["Si", 0.0372, 0.0991, 0.2898], ["Si", 0.0407, 0.1633, 0.4735], ["O", 0.6625, 0.7617, 0.7138], ["O", 0.0256, 0.0132, 0.5897], ["O", 0.9541, 0.0122, 0.4987], ["O", 0.6729, 0.8496, 0.3565], ["Si", 0.2845, 0.3395, 0.541], ["O", 0.9331, 0.0126, 0.8341], ["O", 0.8645, 0.8422, 0.9073], ["Si", 0.614, 0.2505, 0.4046], ["O", 0.2772, 0.5677, 0.3011], ["O", 0.2042, 0.8424, 0.6903], ["Al", 0.7345, 0.7361, 0.7659], ["Si", 0.4108, 0.5386, 0.4047], ["O", 0.4945, 0.9278, 0.3823], ["O", 0.4323, 0.8254, 0.7145], ["O", 0.2778, 0.6598, 0.2138], ["Si", 0.8231, 0.353, 0.8411], ["Al", 0.0713, 0.1703, 0.6136], ["O", 0.5178, 0.3084, 0.6025], ["O", 0.4066, 0.5813, 0.6778], ["Al", 0.4173, 0.9836, 0.8295], ["O", 0.8028, 0.204, 0.8326], ["O", 0.3727, 0.8993, 0.6229], ["Al", 0.3616, 0.2386, 0.6302], ["O", 0.724, 0.933, 0.2717], ["O", 0.5287, 0.5128, 0.3886], ["Si", 0.8415, 0.4693, 0.5235], ["Si", 0.6786, 0.0693, 0.8093], ["O", 0.5252, 0.7017, 0.5301], ["O", 0.7856, 0.598, 0.3812], ["O", 0.4579, 0.128, 0.4026], ["Si", 0.2473, 0.9149, 0.6348], ["O", 0.808, 0.5078, 0.2998], ["O", 0.2552, 0.9008, 0.3644], ["O", 0.3305, 0.913, 0.4532], ["Si", 0.0493, 0.748, 0.5569], ["O", 0.4226, 0.6741, 0.3817], ["Al", 0.1378, 0.815, 0.812], ["O", 0.5563, 0.9641, 0.8416], ["O", 0.7739, 0.8783, 0.5669], ["O", 0.4702, 0.3193, 0.9066], ["Al", 0.3505, 0.6005, 0.511], ["O", 0.4423, 0.0618, 0.7062], ["O", 0.8063, 0.2632, 0.2909], ["O", 0.016, 0.171, 0.7594], ["O", 0.0751, 0.0398, 0.2447], ["O", 0.5486, 0.3974, 0.8198], ["O", 0.4999, 0.5048, 0.748], ["O", 0.0034, 0.3585, 0.7096], ["O", 0.6101, 0.5781, 0.595], ["O", 0.6765, 0.073, 0.5947], ["O", 0.2666, 0.0604, 0.6336], ["O", 0.7735, 0.7273, 0.3052], ["O", 0.6548, 0.2958, 0.3507], ["Si", 0.7172, 0.3429, 0.2997], ["O", 0.5895, 0.1163, 0.7771], ["O", 0.434, 0.1352, 0.8469], ["Si", 0.6625, 0.5304, 0.4175], ["Al", 0.9866, 0.3414, 0.2905], ["Si", 0.5725, 0.4372, 0.5684], ["H", 0.3744, 0.7164, 0.215], ["H", 0.6152, 0.2281, 0.2372], ["H", 0.6252, 0.0379, 0.1977], ["H", 0.1187, 0.9874, 0.2497], ["H", 0.9405, 0.8872, 0.9282], ["H", 0.5165, 0.4087, 0.9198], ["H", 0.9736, 0.4357, 0.9], ["H", 0.2421, 0.841, 0.8892]]}, "definitions": "The barrier for holes is the channel's valence edge less the insulator's, and that for electrons is the insulator's conduction edge less the channel's. By our own rule, the glass's valence edge passes over one filled level for every 20 anions, which in oxides usually puts it 0.2 to 0.7 eV under the highest, and with nitrogen can put it further. Its conduction edge passes over up to as many empty levels that are spread over fewer than ten atoms.", "run_times": ["r²SCAN and HSE06 on the channel in our DFT code, 2 runs (3 to 12 atoms): 24 to 45 s each on 16 vCPUs (AMD EPYC, Intel Xeon).", "melt, quench and vibrations of the glass with PET-MAD, 6 runs (112 atoms): 2,626 to 3,510 s each on 4 vCPUs (AMD EPYC).", "r²SCAN relaxation of the glass in our DFT code, 6 runs (112 atoms): 91 to 248 s each on 16 vCPUs (AMD EPYC, Intel Xeon).", "levels of the glass in our DFT code, once with HSE06 and twice with dielectric-dependent PBE0, 6 runs (112 atoms): 170 to 353 s each on 16 vCPUs (AMD EPYC, Intel Xeon).", "melt and quench of the film with PET-MAD, 16 runs (152 atoms): 1,633 to 2,027 s each on 4 vCPUs (AMD EPYC).", "relaxation of the sheet on the film with PET-MAD and D3, 16 runs (188 atoms): 187 to 802 s each on 4 vCPUs (AMD EPYC, Intel Xeon).", "r²SCAN+rVV10 relaxation of the stack in our DFT code, 16 runs (188 atoms): 64 to 262 s each on 16 vCPUs (AMD EPYC, Intel Xeon)."]}